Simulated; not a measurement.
{"formula": "CaCu4Al2", "space_group": "I4/mmm", "property": "electric field gradients and quadrupole couplings", "method": {"name": "r²SCAN", "program": "dft", "known_error": "In our tests on 74 crystals, 83 quadrupole couplings of various elements lay typically 10% from the measured ones, and within 25% four times in five, though small ones can be far off."}, "notes": ["The gradients are for atoms at rest. Vzz is the tensor's principal value of largest size. A coupling is the size of eQVzz/h, for the isotope's tabulated quadrupole moment Q (Stone, IAEA, INDC(NDS)-0833, 2021)."], "caution": "Some of these results are doubtful; see the notes after them.", "values": {"sites": {"Ca": {"Vzz_1e21_V_per_m2": -0.52, "asymmetry": 0.0, "isotope": "43Ca", "quadrupole_coupling_size_MHz": 0.513, "highest_NQR_line_MHz": 0.11}, "Cu": {"Vzz_1e21_V_per_m2": 2.05, "asymmetry": 0.17, "Vzz_axis": "at right angles to c", "isotope": "63Cu", "quadrupole_coupling_size_MHz": 10.9, "highest_NQR_line_MHz": 5.48}, "Al": {"Vzz_1e21_V_per_m2": -0.24, "asymmetry": 0.0, "isotope": "27Al", "quadrupole_coupling_size_MHz": 0.844, "highest_NQR_line_MHz": 0.253}}}, "structure": {"cell": {"a": 6.352, "c": 5.164}, "sites": [["Ca", "2a", 0, 0, 0], ["Cu", "8h", 0.309, 0.309, 0], ["Al", "4d", 0, 0.5, 0.25]], "relaxed_in": "r²SCAN", "starting_structure": "a calculated one from the Alexandria database"}, "ground_state": {"method": "r²SCAN", "program": "dft", "energy_above_hull_meV_per_atom": 30, "magnetic_order": "none"}, "notes_on_the_results": {"notes": ["By Löwdin's projections, Cu's d orbitals hold 9.75 electrons, and dxy + dx²−y² − (dxz + dyz)/2 − dz² is −0.03, with z along the axis of Vzz. These counts move charge from anions to cations, so they compare only between sites with like neighbours, and to about 0.03 electron. A positive imbalance makes Vzz more positive, but uneven p orbitals, which aren't counted, often outweigh it.", "At Ca and Al, a coarser mesh of k-points may change the gradient by up to a quarter, or by 0.04 × 10²¹ V/m² where it is small."]}, "run_times": {"this_property": ["r²SCAN single point with electric field gradients (7 atoms, 16×16×16 k-mesh): 9 s on 16 vCPUs (AMD EPYC).", "r²SCAN single point with electric field gradients (7 atoms, 13×13×13 k-mesh): 24 s on 4 vCPUs (AMD EPYC).", "r²SCAN single point (7 atoms, 864 k-points): 15 s on 4 vCPUs (AMD EPYC).", "Together these used 5.0 vCPU-minutes."]}}